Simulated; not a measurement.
{"formula": "Pb3Mg3(TeO6)(PO4)2", "space_group": "P321", "property": "electronic permittivity and Born charges", "method": {"name": "HSE06 perturbation theory, with the ions held, on the structure from r²SCAN", "program": "dft", "known_error": "In our tests of HSE06 on 19 crystals without moments, the electronic permittivity was typically 2% from the measured one, and at worst 35% too low."}, "notes": ["The indices and the reflectance, at normal incidence, hold well below the gap and above the vibrations, and the polarisability is by Clausius and Mossotti's relation. A single permittivity is a mean over directions, and the single index and the reflectance follow from the mean electronic permittivity. The principal indices are listed lowest first, and the birefringence is their spread.", "Tensors have x along a and y in the plane of a and b, and a Born tensor is that of the atom at its site's listed position, with a row for each direction of the field. An element's sites are numbered in the structure's order.", "The structure's stability wasn't tested in HSE06.", "The values leave out spin–orbit coupling.", "The remaining notes are on the crystal's structure and ground state.", "The gap in r²SCAN is typically 20 to 30% too narrow, by our tests.", "With spin–orbit coupling a gap in r²SCAN is usually too narrow, so it needn't be nearer the real one than the gap without."], "structure": {"cell": {"a": 8.426, "c": 5.217}, "sites": [["Pb", "3e", 0.4026, 0, 0], ["Mg", "3f", 0.7493, 0, 0.5], ["P", "2d", "1/3", "2/3", 0.5472], ["Te", "1a", 0, 0, 0], ["O", "2d", "1/3", "2/3", 0.2542], ["O", "6g", 0.0878, 0.213, 0.2147], ["O", "6g", 0.1954, 0.7199, 0.6576]], "relaxed_in": "r²SCAN", "starting_structure": "a measured one from the Crystallography Open Database"}, "values": {"electronic_permittivity": 3.29, "refractive_index": 1.81, "principal_refractive_indices": [1.785, 1.828, 1.828], "birefringence": 0.043, "reflectance_below_the_gap": 0.084, "electronic_polarisability_Å3_per_formula_unit": 33.1, "electronic_permittivity_tensor": [[3.34, 0, 0], [0, 3.34, 0], [0, 0, 3.19]], "born_charges_e": [{"site": "Pb", "mean": 3.08, "tensor": [[3.59, 0, 0], [0, 3.09, 0.22], [0, 0.08, 2.55]]}, {"site": "Mg", "mean": 2.17, "tensor": [[2.12, 0, 0], [0, 2.01, -0.11], [0, -0.01, 2.38]]}, {"site": "P", "mean": 3.43, "tensor": [[3.03, 0, 0], [0, 3.03, 0], [0, 0, 4.24]]}, {"site": "Te", "mean": 4.57, "tensor": [[5.07, 0, 0], [0, 5.07, 0], [0, 0, 3.58]]}, {"site": "O1", "mean": -1.97, "tensor": [[-1.55, 0.12, 0], [-0.12, -1.55, 0], [0, 0, -2.82]]}, {"site": "O2", "mean": -1.96, "tensor": [[-1.8, 0.6, -0.27], [0.38, -2.35, -0.2], [-0.38, -0.08, -1.73]]}, {"site": "O3", "mean": -1.91, "tensor": [[-2.21, 0.3, 0.29], [0.13, -1.72, -0.15], [0.33, -0.2, -1.81]]}]}, "ground_state": {"method": "r²SCAN", "program": "dft", "energy_above_hull_meV_per_atom": 0, "magnetic_order": "none"}, "run_times": {"this_property": ["HSE06 single point (23 atoms, 9 k-points): 12 s on 16 vCPUs (AMD EPYC).", "HSE06 DFPT permittivity and Born charges with their ground state (23 atoms, 9 k-points, further k-points of its own for the field's response): 60 s on 16 vCPUs (AMD EPYC).", "Together these used 19 vCPU-minutes."]}}